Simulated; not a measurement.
{"formula": "ScRu2Al", "space_group": "Imm2", "property": "relaxed structure and formation energy", "method": {"name": "r²SCAN", "program": "dft", "known_error": "On alloys and other crystals with few anions or none in our tests, it missed measured formation enthalpies by 0.05 eV per atom and volumes by 1.5% on average. Its competing phases and elements may have used any of our builds. Put on one zero, their energies agreed within 0.13 meV per atom in nine of ten, but about one magnetic run in fifty ended in another state."}, "notes": ["A learned potential took the relaxation's first steps, and DFT finished it. No distortion of lower symmetry was looked for, except any that an order of spins or orbitals brings, so the crystal may be unstable against one.", "The hull is built from a list of measured and predicted phases of these elements, in the same method. Most of those were relaxed by a learned potential and then loosely by DFT, which in a few left the potential's cell as it was.", "In our tests the cohesive energies of 22 transition metals missed by 0.4 eV per atom on average, and a compound carries its elements' errors in proportion.", "The states at the Fermi level are averaged over about 0.1 eV.", "A label such as Ru1 counts that element's sites, in the structure's order.", "The formation energy is relative to hcp Sc (ferromagnetic in r²SCAN, unlike the real metal; the moments lower that metal by about 40 meV per Sc atom), hcp Ru and fcc Al."], "structure": {"cell": {"a": 3.078, "b": 4.232, "c": 9.213}, "sites": [["Sc", "2a", 0, 0, 0], ["Ru", "2a", 0, 0, 0.4901], ["Ru", "2b", 0, 0.5, 0.7544], ["Al", "2b", 0, 0.5, 0.2263]], "relaxed_in": "r²SCAN", "before_relaxation": {"source": "a calculated one from the Alexandria database", "space_group": "Imm2", "cell": {"a": 3.097, "b": 4.26, "c": 9.272}, "sites": [["Sc", "2a", 0, 0, 0], ["Ru", "2a", 0, 0, 0.4911], ["Ru", "2b", 0, 0.5, 0.7551], ["Al", "2b", 0, 0.5, 0.2271]]}}, "values": {"formation_energy_eV_per_atom": -0.564, "energy_above_hull_meV_per_atom": 72, "cohesive_energy_eV_per_atom": 5.62, "band_gap_eV": 0.0, "states_at_fermi_level_per_eV_per_atom": 0.52, "unenhanced_sommerfeld_coefficient_mJ_per_K2_per_mol_of_atoms": 1.23, "density_g_per_cm3": 7.59, "volume_Å3_per_atom": 15.0, "magnetic_order": "none", "dimensions_of_bonding": 3, "is_polar": true, "nearest_neighbours_Å": {"Sc–Ru": 2.62, "Ru–Al": 2.63}, "neighbours": {"Sc": "8 Ru (4 at 2.62, 2 at 2.80 and 2 at 3.10 Å), 4 Al (2 at 2.95 and 2 at 2.97 Å) and 2 Sc at 3.08 Å", "Ru1": "4 Sc at 2.62 Å, 4 Ru (2 at 2.66 and 2 at 3.08 Å) and 2 Al at 2.67 Å", "Ru2": "4 Al at 2.63 Å, 4 Ru (2 at 2.66 and 2 at 3.08 Å) and 4 Sc (2 at 2.80 and 2 at 3.10 Å)", "Al": "6 Ru (4 at 2.63 and 2 at 2.67 Å), 4 Sc (2 at 2.95 and 2 at 2.97 Å) and 2 Al at 3.08 Å"}, "lowest_mixture_of_other_formulas": [{"formula": "RuAl", "space_group": "Pm-3m", "share_of_atoms": 0.5, "formation_energy_eV_per_atom": -0.712, "structure_is_from": "the Materials Project"}, {"formula": "ScRu", "space_group": "Pm-3m", "share_of_atoms": 0.5, "formation_energy_eV_per_atom": -0.559, "structure_is_from": "the Materials Project"}], "energy_above_that_mixture_meV_per_atom": 72}, "notes_on_the_results": {"notes": ["Another structure of this formula, one from Alexandria in space group P4/mmm, lies 64 meV per atom below the crystal. That structure has a formation energy of −0.628 eV per atom and 14.7 Å³ per atom, and is listed with 4 atoms in its primitive cell. On its own mesh of k-points, that structure's gap is zero in r²SCAN.", "No lower state came from starting with parallel spins."]}, "run_times": {"relaxation_and_ground_state": ["The learned potential PET-MAD, first guess at the structure, which DFT may not use (4 atoms): 15 s on 4 vCPUs (AMD EPYC).", "r²SCAN single point, 4 runs (4 atoms): from 9 s (540 k-points, light settings) to 18 s (540 k-points, spin-polarised, light settings) on 4 vCPUs (Intel Xeon), summing to 57 s.", "r²SCAN relaxation (4 atoms, 576 k-points, 6 steps): 17 s on 4 vCPUs (Intel Xeon).", "r²SCAN relaxation (4 atoms, 3,888 k-points, 6 steps): 17 s on 16 vCPUs (Intel Xeon).", "r²SCAN single point with band energies (4 atoms, 960 k-points, bands at 596 k-points): 41 s on 4 vCPUs (Intel Xeon).", "Together these used 13 vCPU-minutes."]}}